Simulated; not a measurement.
{"formula": "Ti4CuO2", "space_group": "Cmcm", "property": "orbital make-up of the electronic states", "method": {"name": "r²SCAN, with Löwdin's projections of the states", "program": "our DFT code", "known_error": "In our tests on 61 crystals, our DFT code and VASP agreed within 0.05 eV on a centre and 1 point on a share nine times in ten, but another choice of orbitals often changes a share by 10 to 60% of itself, and typically moves a centre by 0.1 eV, or by 0.3 for an early metal's d and 0.7 for a metal's p."}, "notes": ["Our DFT code projects the states on free atoms' orbitals, made orthogonal by Löwdin's method, and our own script averages over energy, so counts and shares are approximate.", "A shell's centre is the mean energy of the middle 80% of its filled states, over all its element's atoms, and its marks are the means around their 10% and 90% points. Its count includes its share of the bonds, so a formally empty shell has one too.", "What a shell has below the lowest energy that is counted, as in the 2s bands of N, O and F, is left out, so its count can be short.", "Energies are from the Fermi level, and states are counted down to −12 eV. A shell may have gaps between its marks, so its centre is a mean and needn't be a level. Weight in a distant band can pull a mark far out, and the centre too.", "Densities of states are of both spins, and are converged to about 5%, except beside narrow peaks and in dips. Those at the Fermi level are averaged over about 0.1 eV, so beside a steep edge they take in its tail.", "The rest of the states lies in shells that aren't named, such as most elements' outer s, or in no orbital, as between the atoms. Most metals' empty p shells aren't projected on, so their neighbours' counts and shares take in part of that weight.", "The remaining notes are on the crystal's structure and ground state.", "r²SCAN binds monovalent Cu in oxides too weakly against divalent Cu and the metal, by about 0.1 eV for each Cu atom in our test against measurement. So it makes Cu₂O unstable against CuO and Cu, though the real one is stable."], "values": {"filled_shells": {"Ti 3d": {"electrons_per_atom": 2.9, "centre_eV": -2.23, "lower_mark_eV": -7.3, "upper_mark_eV": -0.4}, "Cu 3d": {"electrons_per_atom": 9.6, "centre_eV": -3.92, "lower_mark_eV": -4.2, "upper_mark_eV": -3.1}, "O 2p": {"electrons_per_atom": 4.9, "centre_eV": -7.74, "lower_mark_eV": -8.6, "upper_mark_eV": -6.6}}, "states_at_the_fermi_level_per_eV_per_atom": 0.55, "mean_states_per_eV_per_atom_in_ranges_from_the_fermi_level": {"−1.5 to 0 eV": 0.58, "−0.3 to 0 eV": 0.51, "0 to 0.3 eV": 0.54, "0 to 1.5 eV": 0.86}, "shares_at_the_fermi_level_percent": {"Ti 3d": 88, "Cu 3d": 4, "O 2p": 2, "the rest": 6}, "states_at_the_fermi_level_per_eV_per_atom_of_its_element": {"Ti 3d": 0.85, "Cu 3d": 0.16, "O 2p": 0.048}}, "structure": {"cell": {"a": 3.124, "b": 10.209, "c": 10.506}, "sites": [["Ti", "4a", 0, 0, 0], ["Ti", "4c", 0, 0.4233, 0.25], ["Ti", "8f", 0, 0.2602, 0.606], ["Cu", "4c", 0, 0.1136, 0.25], ["O", "8f", 0, 0.3718, 0.0617]], "relaxed_in": "r²SCAN", "starting_structure": "a calculated one from the Alexandria database"}, "ground_state": {"method": "r²SCAN", "program": "our DFT code", "energy_above_hull_meV_per_atom": 50, "magnetic_order": "none"}, "notes_on_the_results": {"notes": ["Within 1.5 eV of the Fermi level the density of states, per eV and atom and averaged over about 0.1 eV, is highest (1.17) at +1.30 eV. Within 1.5 eV of the Fermi level it is lowest (0.37) at −0.45 eV."]}, "run_times": {"this_property": ["Our DFT code, r²SCAN single point with density of states (14 atoms, 576 k-points, 3,388-point k-mesh for the density of states): 66 s on 16 vCPUs (AMD EPYC)."]}}